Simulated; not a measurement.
{"material": "amorphous SiO₂/largely crystalline HfO₂ with an oxide layer of Bi, at 3.6×10¹⁴ cations/cm²", "family": "thinner and thicker dipole layers between amorphous silica and largely crystalline hafnia", "design": {"dopant": "Bi", "codopant": null, "share": 50, "cations": 4}, "added_cations_1e14_per_cm2": {"Bi": 3.63}, "method": "Learned potentials made this structure. NEP89 quenched the two films, and PET-MAD relaxed them, and then, with every mass set to 25 u, melted the middle of the stack at 5000 K, held it at 3200 K for 4.5 ps, cooled it to 1400 K in 9 ps and then to 100 K, and relaxed it. r²SCAN at 500 eV (PAW, Γ point, dipole correction) then relaxed it for up to 12 steps, towards 0.12 eV/Å. Atoms tagged 0 stayed where the potentials put them, and those tagged 2 moved as one body. The undoped stacks' and crystalline oxides' values were calculated beforehand in the DFT code, with the same PAW files. A threshold shift is the vacuum step of a blank, which is the same stack with a layer of HfO₂, less this stack's. The blank's layer has as many cations as this one. What HSE06 adds to the blank is taken from a blank with eight. No cell was tested for whether bonds still join the silica to the hafnia.", "check_against_measurements": "At this dose the method failed its check. With La, Al and Y, mean shifts from the blank were 0.165 V off, where predicting no shift gives 0.166, though the three came out in the measured order. From the stack with no layer, which wasn't the check's zero, they were 0.05 V off. The measured values were interpolated or scaled from other doses, and the other elements and quantities are unchecked at this one. No measured shift was compared for Bi.", "limits": "There is no silicon channel, gate metal or fixed charge, and the layer was put at the interface by hand. The potentials have no explicit long-range electrostatics. PET-MAD's energies favour large dipoles more than r²SCAN's do, so it probably exaggerates differences between layers. The slab's free faces can set its gap. The melt's height is fixed by an assumed volume for each oxide, which the added thickness mostly repeats.", "note": "This is one small glass. Its step scatters from glass to glass by 0.6 to 1.2 V, depending on the layer, so only the mean of many is a prediction. A state's shares are as the DFT code divides it among the atoms, and another division would give other shares.", "zero_of_the_shifts": "The blank only adds HfO₂ to HfO₂, which should shift nothing, yet its vacuum step lies 0.21 ± 0.05 V from that of the stack with no layer, for an unknown cause. So the zero of these shifts is unsure by about that much, and those from the blank were mostly more negative than the measured ones.", "threshold_shift_of_all_cells_V": {"mean": -0.483, "standard_error": 0.069, "cells": 128, "mean_from_the_stack_with_no_layer": -0.269}, "r2SCAN": {"vacuum_step_hafnia_less_silica_eV": -0.952, "slab_gap_eV": 3.783, "highest_filled_state_shares": {"O": 0.82, "Si": 0.01, "Hf": 0.02, "Bi": 0.15}, "lowest_empty_state_shares": {"O": 0.47, "Si": 0.01, "Hf": 0.11, "Bi": 0.41}, "threshold_shift_V": -0.131, "largest_force_left_eV_per_angstrom": 0.075, "dopants": {"Bi": {"effective_coordination_number": 4.2, "oxygen_bond_angstrom": 2.263, "share_of_its_oxygens_on_Si": 0.2, "share_of_its_oxygens_on_Hf": 0.87}}, "Si_O_Si_bridges": 43, "oxygens_on_one_Si": 10, "O_O_bonds": 0}, "structure_from_the_learned_potentials": {"cell_angstrom": [10.5, 10.5, 28.0], "elements": "O O Si Si Si Si O Si O O O Si O O O O O O O O Si Si Si Si O O O O O O O Si O O O O O O Si O Si O O O Si Si Si Si O O Si Si Si O O O Si O O O O O O Si Si Si O O O O O O Hf O O O Hf O Hf O O Hf Hf O Hf O O O O Hf O Hf Hf O O O O O O O O O O O O O O O O Hf O O Hf Hf O Hf O O O O Hf Hf Hf O Hf Hf Hf Hf O O O O O O Hf O O O O Hf Hf O O Hf Bi Bi Bi O Bi O O O O O", "tags": "0100001111100111010100100100001000100110110110111110111110110001001100001121112222212221222111221122212121111112122221121212122112112221121121211111111111", "positions_angstrom": [[1.488, 1.186, 6.853], [3.516, 1.486, 9.7], [5.208, 3.607, 6.197], [2.001, 6.512, 8.418], [0.108, 1.765, 7.547], [2.524, 10.424, 6.627], [9.403, 3.298, 10.951], [8.098, 0.772, 12.032], [3.804, 3.133, 11.718], [9.687, 0.95, 11.682], [7.305, 2.119, 12.347], [10.142, 4.735, 7.847], [2.964, 9.984, 8.146], [9.727, 9.029, 10.402], [4.588, 9.704, 10.316], [7.97, 10.334, 13.357], [0.076, 7.246, 5.053], [4.665, 5.204, 12.923], [6.92, 10.474, 6.065], [8.767, 7.728, 12.484], [5.449, 0.636, 6.399], [6.545, 5.991, 6.338], [3.991, 4.753, 11.544], [3.738, 6.014, 6.062], [5.057, 3.62, 7.813], [6.795, 3.852, 9.773], [7.717, 6.801, 5.582], [5.443, 2.107, 5.72], [2.614, 6.814, 5.229], [1.752, 9.341, 5.695], [2.344, 7.333, 9.719], [5.653, 4.68, 8.876], [9.348, 0.839, 7.038], [1.266, 7.563, 7.421], [7.475, 7.81, 10.162], [9.539, 5.99, 7.026], [3.376, 6.123, 7.647], [3.015, 8.302, 11.97], [10.374, 4.248, 16.509], [9.103, 8.836, 6.168], [4.084, 9.578, 11.887], [0.086, 1.686, 9.168], [10.342, 3.314, 7.067], [9.263, 5.04, 15.582], [8.28, 4.264, 10.294], [9.23, 7.217, 5.982], [2.986, 1.834, 11.184], [7.617, 7.001, 11.556], [4.627, 5.121, 10.072], [9.023, 4.649, 8.947], [10.404, 2.048, 10.749], [4.172, 0.146, 9.024], [2.178, 7.074, 11.28], [8.107, 5.48, 11.336], [1.036, 3.496, 15.643], [0.639, 7.137, 11.72], [10.119, 8.413, 11.869], [7.96, 9.428, 8.262], [1.425, 2.236, 11.283], [7.533, 10.457, 10.711], [6.523, 4.466, 5.771], [3.907, 4.44, 5.634], [3.986, 0.092, 5.879], [8.174, 9.234, 9.848], [1.427, 7.761, 5.805], [8.323, 10.082, 6.836], [5.034, 9.249, 13.159], [2.573, 5.546, 11.578], [5.176, 6.732, 5.871], [1.083, 5.178, 8.458], [6.45, 5.825, 7.989], [5.37, 0.556, 8.019], [7.295, 6.834, 18.867], [0.431, 9.322, 12.915], [7.478, 4.312, 21.125], [7.246, 5.496, 17.336], [2.138, 9.759, 17.508], [4.09, 5.566, 17.168], [7.479, 8.093, 22.503], [0.483, 6.847, 20.922], [3.978, 4.318, 21.134], [5.729, 5.429, 21.408], [3.977, 8.096, 22.509], [0.724, 5.556, 17.12], [5.729, 0.185, 21.416], [0.478, 4.317, 21.134], [9.228, 1.548, 22.896], [4.149, 3.497, 15.559], [2.227, 1.552, 22.904], [3.978, 2.848, 22.528], [5.729, 1.55, 22.894], [1.477, 8.525, 14.4], [7.879, 6.466, 15.757], [2.27, 5.845, 19.371], [2.229, 9.245, 22.94], [2.228, 3.997, 22.947], [6.144, 5.635, 15.031], [5.62, 0.475, 19.287], [9.225, 3.993, 22.945], [0.481, 9.571, 21.124], [3.971, 1.599, 20.941], [7.749, 10.428, 16.404], [2.227, 6.802, 22.887], [9.264, 5.962, 19.305], [7.477, 1.595, 20.939], [10.476, 8.543, 15.655], [6.884, 3.043, 15.865], [2.228, 0.282, 19.274], [6.223, 7.071, 12.273], [5.68, 4.264, 16.889], [0.397, 8.64, 18.342], [3.966, 6.847, 20.923], [9.467, 9.548, 17.146], [0.48, 8.095, 22.508], [5.73, 9.24, 22.936], [2.228, 0.19, 21.421], [7.478, 9.567, 21.117], [2.174, 2.82, 18.669], [5.737, 5.535, 19.341], [3.977, 9.572, 21.124], [6.647, 10.061, 14.716], [0.478, 2.848, 22.528], [3.855, 1.773, 18.861], [9.23, 6.798, 22.876], [0.48, 1.827, 18.705], [9.228, 5.428, 21.408], [2.228, 5.435, 21.412], [4.113, 6.806, 18.788], [2.877, 7.999, 17.772], [5.732, 3.994, 22.946], [2.428, 9.854, 15.382], [5.297, 1.089, 14.595], [5.727, 6.8, 22.874], [0.48, 1.6, 20.941], [7.478, 2.846, 22.524], [3.589, 0.792, 17.088], [5.732, 7.996, 18.617], [9.227, 9.238, 22.934], [6.624, 8.074, 14.978], [0.559, 6.7, 18.789], [9.23, 0.184, 21.417], [3.308, 0.529, 12.146], [7.477, 6.841, 20.92], [5.114, 7.028, 13.87], [2.601, 5.103, 15.649], [7.275, 1.479, 18.482], [3.232, 1.496, 15.103], [0.498, 0.523, 17.133], [6.126, 3.129, 13.9], [3.085, 7.217, 14.428], [5.341, 2.97, 18.334], [8.374, 7.777, 17.291], [9.206, 0.379, 19.071], [9.91, 3.232, 17.725]]}, "structure_after_r2SCAN": {"cell_angstrom": [10.5, 10.5, 28.0], "elements": "O O Si Si Si Si O Si O O O Si O O O O O O O O Si Si Si Si O O O O O O O Si O O O O O O Si O Si O O O Si Si Si Si O O Si Si Si O O O Si O O O O O O Si Si Si O O O O O O Hf O O O Hf O Hf O O Hf Hf O Hf O O O O Hf O Hf Hf O O O O O O O O O O O O O O O O Hf O O Hf Hf O Hf O O O O Hf Hf Hf O Hf Hf Hf Hf O O O O O O Hf O O O O Hf Hf O O Hf Bi Bi Bi O Bi O O O O O", "tags": "0100001111100111010100100100001000100110110110111110111110110001001100001121112222212221222111221122212121111112122221121212122112112221121121211111111111", "positions_angstrom": [[1.488, 1.186, 6.853], [3.5, 1.487, 9.685], [5.208, 3.607, 6.197], [2.001, 6.512, 8.418], [0.108, 1.765, 7.547], [2.524, 10.424, 6.627], [9.39, 3.289, 10.965], [8.012, 0.731, 12.007], [3.736, 3.133, 11.702], [9.594, 0.921, 11.635], [7.186, 2.074, 12.242], [10.142, 4.735, 7.847], [2.964, 9.984, 8.146], [9.729, 9.0, 10.349], [4.579, 9.698, 10.304], [7.893, 10.362, 13.381], [0.076, 7.246, 5.053], [4.626, 5.226, 12.855], [6.92, 10.474, 6.065], [8.734, 7.743, 12.444], [5.449, 0.636, 6.399], [6.545, 5.991, 6.338], [3.939, 4.745, 11.503], [3.738, 6.014, 6.062], [5.057, 3.62, 7.813], [6.797, 3.863, 9.763], [7.717, 6.801, 5.582], [5.443, 2.107, 5.72], [2.614, 6.814, 5.229], [1.752, 9.341, 5.695], [2.312, 7.349, 9.716], [5.653, 4.68, 8.876], [9.348, 0.839, 7.038], [1.266, 7.563, 7.421], [7.53, 7.705, 10.081], [9.539, 5.99, 7.026], [3.376, 6.123, 7.647], [2.986, 8.31, 11.945], [10.267, 4.245, 16.342], [9.103, 8.836, 6.168], [4.049, 9.586, 11.859], [0.068, 1.682, 9.163], [10.342, 3.314, 7.067], [9.157, 5.017, 15.4], [8.278, 4.262, 10.307], [9.23, 7.217, 5.982], [2.94, 1.826, 11.159], [7.598, 6.981, 11.525], [4.596, 5.105, 10.044], [9.044, 4.672, 8.975], [10.356, 2.019, 10.745], [4.172, 0.146, 9.024], [2.147, 7.073, 11.273], [8.079, 5.446, 11.385], [0.942, 3.484, 15.505], [0.62, 7.143, 11.756], [10.091, 8.421, 11.832], [7.96, 9.428, 8.262], [1.375, 2.187, 11.291], [7.473, 10.326, 10.739], [6.523, 4.466, 5.771], [3.907, 4.44, 5.634], [3.986, 0.092, 5.879], [8.164, 9.171, 9.829], [1.427, 7.761, 5.805], [8.323, 10.082, 6.836], [4.994, 9.268, 13.13], [2.519, 5.535, 11.532], [5.176, 6.732, 5.871], [1.083, 5.178, 8.458], [6.45, 5.825, 7.989], [5.37, 0.556, 8.019], [7.154, 6.905, 18.703], [0.387, 9.378, 12.835], [7.322, 4.393, 20.958], [7.163, 5.542, 17.198], [2.013, 9.828, 17.341], [3.965, 5.653, 16.982], [7.323, 8.174, 22.336], [0.327, 6.927, 20.755], [3.822, 4.399, 20.967], [5.573, 5.509, 21.241], [3.821, 8.177, 22.342], [0.586, 5.579, 16.95], [5.573, 0.265, 21.249], [0.322, 4.398, 20.967], [9.072, 1.628, 22.729], [4.058, 3.568, 15.423], [2.071, 1.633, 22.736], [3.822, 2.929, 22.36], [5.573, 1.63, 22.727], [1.432, 8.549, 14.301], [7.827, 6.484, 15.627], [2.118, 5.94, 19.196], [2.073, 9.325, 22.773], [2.072, 4.077, 22.78], [6.111, 5.636, 14.901], [5.463, 0.53, 19.11], [9.069, 4.073, 22.778], [0.325, 9.652, 20.957], [3.815, 1.68, 20.774], [7.59, 10.471, 16.371], [2.071, 6.882, 22.72], [9.115, 5.99, 19.153], [7.321, 1.675, 20.772], [10.452, 8.594, 15.57], [6.762, 3.047, 15.837], [2.084, 0.355, 19.104], [6.182, 7.121, 12.188], [5.561, 4.349, 16.798], [0.299, 8.697, 18.223], [3.81, 6.928, 20.756], [9.369, 9.602, 17.053], [0.324, 8.175, 22.341], [5.574, 9.321, 22.768], [2.072, 0.271, 21.254], [7.322, 9.648, 20.95], [2.035, 2.896, 18.511], [5.583, 5.606, 19.15], [3.821, 9.652, 20.957], [6.51, 10.079, 14.673], [0.322, 2.928, 22.361], [3.719, 1.841, 18.709], [9.074, 6.878, 22.709], [0.362, 1.879, 18.559], [9.072, 5.509, 21.241], [2.072, 5.515, 21.245], [3.963, 6.893, 18.614], [2.776, 8.075, 17.541], [5.576, 4.075, 22.779], [2.356, 9.926, 15.218], [5.197, 1.141, 14.497], [5.571, 6.881, 22.707], [0.324, 1.68, 20.774], [7.322, 2.926, 22.357], [3.459, 0.874, 16.93], [5.6, 8.056, 18.415], [9.071, 9.318, 22.766], [6.545, 8.088, 14.914], [0.39, 6.742, 18.62], [9.074, 0.265, 21.25], [3.267, 0.524, 12.116], [7.321, 6.922, 20.753], [5.07, 7.045, 13.793], [2.475, 5.149, 15.488], [7.135, 1.506, 18.277], [3.108, 1.59, 14.959], [0.373, 0.577, 16.972], [6.089, 3.147, 13.843], [3.052, 7.236, 14.361], [5.196, 3.046, 18.216], [8.314, 7.81, 17.163], [9.071, 0.409, 18.91], [9.778, 3.257, 17.566]]}, "run_times": ["melt and quench of 2 cells with the learned potential PET-MAD, 64 runs (154 atoms): 1,754 to 5,091 s each on 4 vCPUs (AMD EPYC, Intel Xeon).", "r²SCAN relaxation, 128 runs (154 atoms): 95 to 1,143 s each on 16 vCPUs (AMD EPYC, Intel Xeon).", "HSE06 single point, 4 runs (154 atoms): 344 to 1,081 s each on 16 vCPUs (AMD EPYC, Intel Xeon)."]}